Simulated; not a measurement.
{"formula": "TiCoRhGa", "space_group": "F-43m", "property": "magnetocrystalline anisotropy and orbital moments", "method": {"name": "r²SCAN with spin–orbit coupling, in the projected form, by second variation, summed by tetrahedra", "program": "dft", "known_error": "On 20 ferromagnetic metals in our tests, given their measured structures and orders, it had the measured easy direction for 16 and the anisotropy constant within a factor of two for 10, but another order can reverse its sign. r²SCAN has no unique form for spins that can tilt. On 60 random magnets with small cells, in the DFT code but with smearing, older PAW data and coarser k-meshes, the spin–orbit part in its multicollinear form, which we trust less, differed from the projected form's by a median of 21%, and had the other sign for 6. In the projected form, second variation came within 10% of self-consistent runs for 56 of the 58 of those that had both."}, "notes": ["The anisotropy is for 0 K, and includes the dipolar energy. We haven't tested the orbital moments against measurements.", "The remaining notes are on the crystal's structure and ground state.", "r²SCAN puts the magnetic metals Cr, Fe and Co too low in energy beside many of their compounds, so one that has been made can seem unstable, most of all where that element is among its competing phases.", "r²SCAN can give a metal moments that are too large, or that the real one lacks, and can choose the wrong order."], "structure": {"cell": {"a": 5.972}, "sites": [["Ti", "4a", 0, 0, 0], ["Co", "4c", 0.25, 0.25, 0.25], ["Rh", "4d", 0.75, 0.75, 0.75], ["Ga", "4b", 0.5, 0.5, 0.5]], "relaxed_in": "r²SCAN", "starting_structure": "a calculated one from the Open Quantum Materials Database"}, "values": {"anisotropy_constant_MJ_per_m3": -0.4, "anisotropy_energy_meV_per_magnetic_atom": -0.13, "easy_plane_at_right_angles_to": "c", "direction_is_clear_of_the_k_point_error": true, "orbital_moments_μB": {"spins along c": {"Co": 0.042, "Rh": 0.012}, "spins along a": {"Co": 0.042, "Rh": 0.005}}}, "ground_state": {"method": "r²SCAN", "program": "dft", "energy_above_hull_meV_per_atom": 10, "magnetic_order": "antiferromagnetic"}, "notes_on_the_results": {"notes": ["In the calculated order, spins are opposed in 2/3 of the Co–Co pairs at 4.22 Å and in none at 5.97 Å. The real crystal's pattern can be another.", "Spin–orbit coupling is added to the collinear state by second variation. In r²SCAN the spin moments within atomic spheres are Co ±1.43, Rh ±0.12 μB.", "The spins lie in the plane at right angles to c. Along c they cost 0.134 meV per magnetic atom more, so K = −0.40 MJ/m³, to within about 0.01 from the k-points and how they are summed. The order has less symmetry than the crystal, and this is for the domain whose spins are reversed by the shortest step along [011] and kept by that along [110].", "In meV per magnetic atom, the energy along a less that along c is made of −0.129 from spin–orbit coupling in second variation with smearing, +0.003 from removing the smearing and −0.008 from the dipolar fields between the atoms (without a sample's shape). Half the change in each element's spin–orbit energy is Ti −0.011, Co −0.075, Rh −0.057, Ga +0.015. That splits what two elements cause together equally between them, and would add up to the first part if second order were exact.", "Orbital moments are means over a site's atoms, projected on orthogonalised (Löwdin) atomic orbitals, in second variation, and positive where parallel to the atom's spin.", "The dipolar part is summed over the spin density of the run without spin–orbit coupling. It leaves out each atom's field on itself, taking an atom to be all the points that lie nearest to it. With touching spheres as the atoms, it would be −0.007 meV per magnetic atom, in place of −0.008.", "In its projected form, r²SCAN sees the spin density only along the direction that is being tested, so a tilt of the spins away from that direction has no exchange field.", "The finest k-mesh has 4,536 points. The directions' energies are summed on it by tetrahedra, which have no smearing but converge more slowly with the k-mesh. The density, the spin and orbital moments and the elements' shares have a Gaussian smearing of 0.1 eV. The PAW data and the cutoff, of 561 eV, are the defaults of the DFT code."]}, "run_times": {"this_property": ["r²SCAN single point (8 atoms, 567 k-points, spin-polarised): 42 s on 4 vCPUs (Intel Xeon).", "NumPy and SciPy, dipolar sum over the spin density: 6 s on 4 vCPUs (Intel Xeon).", "r²SCAN single point with force-theorem magnetic anisotropy, continued from the converged state (8 atoms, 567 k-points, 4,536-point k-mesh for the non-self-consistent bands, spin-polarised): 9.9 min on 4 vCPUs (Intel Xeon).", "Together these used 43 vCPU-minutes."]}}